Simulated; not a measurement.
{"formula": "C26H22Bi2Br6S4", "space_group": "P-1", "property": "surface energy and band edges", "of": {"face": "(-1 1 3)", "termination": "H, with H2S at 0.21 Å beneath it as cut"}, "method": {"name": "r²SCAN+rVV10 on a slab, with HSE06 for the band edges that are marked so", "program": "dft", "known_error": "In our tests on ten faces, ionisation energies were on average 0.4 eV off in HSE06 and 0.8 in r²SCAN, and up to 1.1 and 1.7 too low (MgO), and seven faces' affinities 0.3 and 0.4 eV off on average, and up to 0.9 and 1.2; the surface energy is untested."}, "notes": ["The band edges are the crystal's own, and leave out the face's states in the gap.", "Layers, chains or molecules can stay where the learned potential left them, with forces under the limit, so the outer atoms' moves are unsure.", "The slab is bare and stoichiometric. A learned potential (PET-OMat) chose its cut and starting positions, from which r²SCAN+rVV10 relaxed it, with its middle held. A reconstruction may have been missed.", "The remaining notes are on the crystal's structure and ground state.", "Without spin–orbit coupling, the gap in r²SCAN+rVV10 of a compound of Pb, Bi or Po can be far wider than the real one, as it is in PbTe and Bi₂Te₃.", "With spin–orbit coupling a gap in r²SCAN+rVV10 is usually too narrow, so it needn't be nearer the real one than the gap without."], "caution": "Some of these results are doubtful; see the notes after them.", "values": {"surface_energy_J_per_m2": 0.18, "ionisation_energy_eV": 5.9, "electron_affinity_eV": 3.72, "ionisation_energy_hse06_eV": 6.2, "electron_affinity_hse06_eV": 3.46, "gap_at_face_eV": 1.46, "filled_surface_states_above_valence_top_eV": 0.54, "empty_surface_states_below_conduction_bottom_eV": 0.18, "tensile_surface_stress_averaged_over_directions_N_per_m": 0.1, "outer_atoms_move_out_from_slab_middle_A": {"H": -0.07}}, "structure": {"cell": {"a": 6.835, "b": 9.502, "c": 13.503, "alpha": 78.51, "beta": 89.01, "gamma": 71.33}, "sites": [["C", "2i", 0.0641, 0.4582, 0.1022], ["C", "2i", 0.1005, 0.0164, 0.1581], ["C", "2i", 0.0886, 0.5894, 0.9316], ["C", "2i", 0.1082, 0.1956, 0.7976], ["C", "2i", 0.1545, 0.5495, 0.0344], ["C", "2i", 0.1714, 0.308, 0.7339], ["C", "2i", 0.2054, 0.5241, 0.3726], ["C", "2i", 0.1936, 0.1393, 0.896], ["C", "2i", 0.3051, 0.6032, 0.0692], ["C", "2i", 0.3255, 0.3556, 0.7672], ["C", "2i", 0.3441, 0.1895, 0.9302], ["C", "2i", 0.4151, 0.2965, 0.8659], ["C", "2i", 0.4324, 0.6514, 0.0994], ["Bi", "2i", 0.2332, 1.0066, 0.5958], ["H", "2i", 0.0489, 0.902, 0.8715], ["H", "2i", 0.1137, 0.4266, 0.1816], ["H", "2i", 0.1626, 0.6553, 0.8783], ["H", "2i", 0.1883, 0.9641, 0.0993], ["H", "2i", 0.144, 0.0547, 0.946], ["H", "2i", 0.1904, 0.0718, 0.1929], ["H", "2i", 0.23, 0.4028, 0.3857], ["H", "2i", 0.2449, 0.5648, 0.2963], ["H", "2i", 0.2991, 0.548, 0.4274], ["H", "2i", 0.3727, 0.4422, 0.7175], ["H", "2i", 0.4078, 0.1469, 1.0075], ["S", "2i", 0.0709, 0.8691, 0.2566], ["S", "2i", 0.0653, 0.3785, 0.6083], ["Br", "2i", 0.0054, 0.8073, 0.6082], ["Br", "2i", 0.4569, 0.8295, 0.4587], ["Br", "2i", 0.4633, 0.8251, 0.7614]], "relaxed_in": "r²SCAN+rVV10", "starting_structure": "a measured one from the Crystallography Open Database", "slab": {"atoms": 300, "thickness_A": 17.1, "surface_cell": {"a": 13.36, "b": 18.21, "gamma": 77.9}}}, "ground_state": {"method": "r²SCAN+rVV10", "program": "dft", "energy_above_hull_meV_per_atom": 176, "magnetic_order": "none"}, "notes_on_the_results": {"notes": ["Relaxing moves Br atoms by up to 1.2 Å, so the values are of a face that has rearranged, and may no longer end as it was cut.", "The cut breaks 0.8 Bi–Br (2.84 Å) and 0.8 Bi–S (2.98 Å) bonds per nm², besides 0.8 Bi–S (3.39 Å) contacts, for the two new faces together.", "The values leave out spin–orbit coupling, which takes the crystal's gap from 2.18 to 1.62 eV, and can move both band edges.", "Another cut of this face gives 0.18 J/m²."]}, "run_times": {"this_property": ["The learned potential PET-OMat, first guess at the structure, which DFT may not use (60 atoms): 21 s on 4 vCPUs (Intel Xeon).", "The learned potential PET-OMat, screening and relaxations of candidate slabs, 4 runs: from 5.5 min (at most 128 atoms, 1 face) to 33 min (at most 128 atoms, 11 faces) on 16 vCPUs, summing to 64 min.", "r²SCAN+rVV10 relaxation in a fixed cell, 8 runs (cell with vacuum): from 67 s (180 atoms, 3 k-points, 7 steps) to 7.0 min (180 atoms, 6 k-points, 19 steps) on 16 vCPUs (Intel Xeon), summing to 36 min.", "r²SCAN+rVV10 single point, 16 runs: from 10 s (60 atoms, 18 k-points) to 2.8 min (300 atoms, 4 k-points, cell with vacuum) on 16 vCPUs, summing to 17 min.", "r²SCAN+rVV10 single point with band energies, 6 runs: from 8 s (60 atoms, 12 k-points, bands at 1 k-point) to 6.5 min (300 atoms, 4 k-points, bands at 10 k-points, cell with vacuum) on 16 vCPUs (Intel Xeon), summing to 19 min.", "HSE06 single point with band energies (60 atoms, 12 k-points, bands at 6 k-points): 52 s on 32 vCPUs (AMD EPYC).", "HSE06 single point, 4 runs (cell with vacuum): from 57 s (120 atoms, 2 k-points) to 3.1 min (180 atoms, 1 k-point) on 16 vCPUs (Intel Xeon), summing to 8.4 min.", "Together these used 39 vCPU-hours.", "These runs were for 4 cuts of its faces together."]}}